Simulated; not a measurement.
{"formula": "La2MgNiO6", "space_group": "R-3", "property": "point defect", "of": {"defect": "La on Mg's site"}, "method": {"name": "HSE06 supercell at one k-point, with the atoms held where r²SCAN left them after a search in PBEsol, and corrected for its size", "program": "VASP 6.6.1, with our DFT code for the band gap and the permittivities, and pydefect 0.10.1 for the correction"}, "notes": ["Charges from +1 to −1 were calculated, in a supercell of 80 atoms whose images lie 10.8 Å apart. There, at one mean-value k-point, away from Γ, VASP relaxed ten defect structures with PBEsol, and then, with r²SCAN, the best at each charge that the defect held. A relaxation stops, often at its first step in the second functional, once it is predicted to gain under 4 meV more in the first or 8 meV in the second, and that gain is counted. One that runs out of steps may have up to 50 meV left. The size correction (after Kumagai and Oba) uses a static permittivity of 22 to 27 by axis.", "Only the nearest neighbours are listed, so longer bonds may be left out. The host's Ni may turn high-spin beside a defect, which wasn't sought, so lower states may have been missed.", "In such a compound of Ni, HSE06's gap may be too wide as well as too narrow, and the levels' depths err with it.", "The remaining notes are on the crystal's structure and ground state.", "The gap in r²SCAN is typically 20 to 30% too narrow, by our tests."], "caution": "Some of these results are doubtful; see the notes after them.", "structure": {"cell": {"a": 5.474, "c": 13.174}, "sites": [["La", "6c", 0, 0, 0.2508], ["Mg", "3a", 0, 0, 0], ["Ni", "3b", 0, 0, 0.5], ["O", "18f", 0.0152, 0.4572, 0.2475]], "relaxed_in": "r²SCAN", "starting_structure": "a calculated one from the Materials Project"}, "values": {"host_band_gap_eV": 2.67, "stable_charges": [1, 0], "further_charges_may_be_stable": true, "transition_levels": [{"charges": "+1/0", "above_valence_band_eV": 1.76, "below_conduction_band_eV": 0.91}]}, "ground_state": {"method": "r²SCAN", "program": "our DFT code", "energy_above_hull_meV_per_atom": 0, "magnetic_order": "none"}, "notes_on_the_results": {"notes": ["VASP then ran HSE06 on two of the defect's structures and on the perfect cell, with the atoms held. Those are the states that were stable in r²SCAN or might become so, with any other spin that lay lowest in PBEsol but that neither of the two could hold, and the hybrid hasn't tested any other charge. The valence-band top is the perfect cell's highest level, moved by r²SCAN's step from its k-point to the true top, and the gap of 2.7 eV is HSE06's by our DFT code.", "As the Fermi level rises through the gap, the defect's charge goes from +1 to 0. (+1/0) lies 1.76 eV above the valence-band top and 0.91 eV below the conduction-band bottom. No negative state was found to be stable in the gap (but no starting structure put a second electron into the first one's distortion).", "Counting from the valence-band top, the study from r²SCAN's energies, in the same gap, has (+1/0) at 2.28 eV. That study's energy at a charge of 0 isn't plain r²SCAN's, whose self-interaction tends to spread a carrier. The trapped electron's energy is taken from its orbital, as calculated in the same structure without that carrier. Not all of that study's levels are settled.", "At a charge of +1, it has 6 O at 2.21 Å, where Mg had 6 O at 2.02 Å. At a charge of 0, with one unpaired electron and 69% of the atoms' spin on one Ni, it has 6 O at 2.21 Å, where Mg had 6 O at 2.02 Å.", "With self-interaction taken out, the study in r²SCAN traps an electron 0.40 eV from the conduction-band bottom, at a charge of 0. Methods can differ by half an eV or more on such a carrier, even on one structure.", "Where La has a partly filled d or f shell, its levels are less sure, since its structures and spins come from semilocal functionals, and a hybrid too can misplace such a shell. At a charge of −1 the extra electrons spread widely from each of the search's usual starting structures that settled in PBEsol, whose conduction band lies too low. So four distorted starting structures were relaxed again at a k-point where that band lies 0.14 eV higher. None gave a settled structure with those electrons localised in the gap. A DX centre isn't ruled out."], "on_the_method": {"known_error": "This sort of defect wasn't checked systematically, but donors' levels deeper than 0.1 eV were 0.3 eV from measured ones on average, and anion vacancies' 0.5 eV."}}, "run_times": {"this_property": ["Our DFT code, r²SCAN single point (10 atoms, 98 k-points): 15 s on 4 vCPUs (Intel Xeon).", "Our DFT code, HSE06 single point with band energies (10 atoms, 98 k-points, bands at 1 k-point): 42 s on 16 vCPUs (Intel Xeon).", "Our DFT code, r²SCAN single point with band energies (10 atoms, 162 k-points, bands at 4 k-points): 8 s on 4 vCPUs (Intel Xeon).", "Our DFT code, r²SCAN DFPT Γ-point phonons, permittivity and Born charges with their ground state (10 atoms, 5×5×5 k-mesh, further k-points of its own for the field's response): 14 s on 16 vCPUs (AMD EPYC).", "pydefect, finite-size charge corrections, 13 runs: 2 to 3 s each on 4 vCPUs, summing to 29 s.", "Its runs, timed or not, include those on the perfect crystal, and the semilocal search for the defect's structures."]}}